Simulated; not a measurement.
{"formula": "Co5Zn", "space_group": "C2/m", "property": "magnetic moments under pressure", "method": {"name": "r²SCAN, from cells of slightly less and more volume with the shape and atoms relaxed, at 0 K", "program": "dft", "known_error": "In our tests of r²SCAN on three strongly magnetic metals, the net moment's fall with pressure was within 12% of the measured one in two of them, but three times too small in YFe₂, and in 29 crystals whose d ln m/d ln V was 1 or more, another meta-GGA found no magnetic order in half, and typically differed by a factor of two in the rest."}, "notes": ["The remaining notes are on the crystal's structure and ground state.", "r²SCAN puts the magnetic metals Cr, Fe and Co too low in energy beside many of their compounds, so one that has been made can seem unstable, most of all where that element is among its competing phases.", "r²SCAN can give a metal moments that are too large, or that the real one lacks, and can choose the wrong order."], "structure": {"cell": {"a": 10.595, "b": 2.544, "c": 5.138, "beta": 103.98}, "sites": [["Co", "2a", 0, 0, 0], ["Co", "4i", 0.3289, 0, 0.6699], ["Co", "4i", 0.3301, 0, 0.1591], ["Zn", "2c", 0, 0, 0.5]], "relaxed_in": "r²SCAN", "starting_structure": "a calculated one from the Alexandria database"}, "values": {"log_moment_slope_with_log_volume": 0.47, "hydrostatic_bulk_modulus_GPa": 189}, "ground_state": {"method": "r²SCAN", "program": "dft", "energy_above_hull_meV_per_atom": 48, "magnetic_order": "ferromagnetic"}, "notes_on_the_results": {"notes": ["With 2% less and more volume (steps of 0.02 in ln V), and the shape and atoms relaxed, in the same magnetic order, the pressure changes by +3.95 and −3.60 GPa, which is a bulk modulus of 189 GPa. Each 1% of volume changes a by 0.29%, b by 0.32% and c by 0.40%, and the angles too.", "The integral of the spin density's size, which is 1.71 μB per atom, changes by −0.96% when squeezed and by +0.91% when stretched, so d ln m/d ln V is 0.47. The net moment changes by −0.074 and +0.069 μB per formula unit."]}, "run_times": {"this_property": ["r²SCAN relaxation in a fixed cell, 9 runs (6 atoms, 1,280 k-points, spin-polarised): from 15 s to 63 s (both of those: 3 steps) on 16 vCPUs, summing to 5.1 min."]}}